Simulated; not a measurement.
{"formula": "BiCuPtS3", "space_group": "P2_12_12_1", "property": "refractive index and optical absorption", "method": {"name": "r²SCAN with spin–orbit coupling, by independent particles, with the shift that would give HSE06's gap without the coupling, and without excitons, local fields or phonons", "program": "dft", "known_error": "In our tests it missed 15 measured gaps of compounds of Tl, Pb or Bi by 0.4 eV on average, mostly too low, and eight refractive indices were 4% too high."}, "notes": ["Each transition is smeared by 0.1 eV, which limits how well an onset is placed.", "The onsets share the error of HSE06's gap. In our tests on nine compounds of Pd, Pt or Ir without moments, none an oxide, fluoride or chloride, HSE06 missed the measured gap by 0.3 eV on average, either way.", "The remaining notes are on the crystal's structure and ground state.", "The ground state's band edges weren't searched for again with spin–orbit coupling, so its gap with that may be too wide. The ground state's two gaps alone don't show whether spin–orbit coupling has inverted the bands.", "r²SCAN puts Cu's and Ag's filled d levels too high, so such a compound's gap is typically 0.6 to 1.1 eV too narrow, and can close.", "With spin–orbit coupling a gap in r²SCAN is usually too narrow, unless the bands are inverted, so it needn't be nearer the real one than the gap without."], "caution": "Some of these results are doubtful; see the notes after them.", "structure": {"cell": {"a": 4.951, "b": 7.755, "c": 12.642}, "sites": [["Bi", "4a", 0.0901, 0.1191, 0.1307], ["Cu", "4a", 0.0226, 0.119, 0.4389], ["Pt", "4a", 0.0049, 0.6324, 0.7496], ["S", "4a", 0.2342, 0.6357, 0.9127], ["S", "4a", 0.2392, 0.1266, 0.9109], ["S", "4a", 0.2379, 0.3809, 0.704]], "relaxed_in": "r²SCAN", "starting_structure": "a calculated one from the Materials Project"}, "values": {"refractive_index_at_long_wavelengths": 3.99, "electronic_permittivity": 15.9, "refractive_index_at_589_nm": 4.29, "refractive_index_at_589_nm_by_polarisation": {"along a": 4.39, "along b": 4.07, "along c": 4.4}, "birefringence_at_long_wavelengths": 0.298, "birefringence_at_589_nm": 0.33, "abbe_number": null, "onset_of_direct_absorption_at_1_per_μm_eV": 1.14, "onset_above_band_gap_eV": 0.07, "onset_of_direct_absorption_at_10_per_μm_eV": 1.41, "direct_absorption_at_589_nm_per_μm": 38, "efficiency_of_an_ideal_solar_cell_0.5_μm_thick_by_direct_absorption_percent": 30.5}, "ground_state": {"method": "r²SCAN", "program": "dft", "energy_above_hull_meV_per_atom": 0, "magnetic_order": "none"}, "notes_on_the_results": {"notes": ["Every transition is moved up by 0.59 eV, which without the coupling would make the least direct gap 1.33 eV, as in HSE06. The coupling narrows r²SCAN's least direct gap by 0.23 eV, to 0.50 eV, which the shift makes 1.09 eV. It narrows r²SCAN's band gap by 0.21 eV, and the same change turns the 1.28 eV in HSE06 into 1.07 eV.", "Some polarisation reaches 1 per μm at 1.09 eV, and at 1.20 eV all of them do, a spread of 0.11 eV. By axis, it is first reached at 1.20 eV along a, 1.09 eV along b and 1.18 eV along c.", "Up to 8 eV, the mean ε₂, smoothed, has a peak of 17 at 2.3 eV.", "Light of 589 nm lies above the direct gap, so the index there is the real part of a complex one, which we haven't tested and which can change fast with the wavelength. The mean index doesn't rise from 656 nm to 486, where it is 4.46 and 3.78, so it has no Abbe number.", "Sunlight (AM1.5G) offers 44.9 mA/cm² above the band gap of 1.07 eV, of which a film 500 nm thick on a mirror, with no reflection at its front, absorbs 42.7. With only the radiative loss of a perfect absorber with that gap, a film's efficiency would be 30.5%. That is as uncertain as the absorption near the edge.", "Without the coupling, by the same functional and shift, absorption would reach 1 per μm at 1.41 eV, which is 0.13 eV above its band gap of 1.28 eV; the spread between polarisations would be 0.11 eV; at 589 nm the absorption would be 36 per μm and the index 4.48; a film's efficiency would be 29.5%.", "The shift exceeds the unshifted direct gap with the coupling, so the strength of the absorption near the edge is uncertain. The coupling could be strong enough here to have inverted the bands, which this crystal's symmetry wouldn't show. If it has, this isn't an ordinary insulator's spectrum.", "HSE06's own gap with the coupling is 0.97 eV, where this spectrum takes 1.07."]}, "run_times": {"this_property": ["r²SCAN single point (24 atoms, 24 k-points): 28 s on 4 vCPUs (AMD EPYC).", "HSE06 single point with band energies (24 atoms, 54 k-points, bands at 7 k-points): 84 s on 32 vCPUs (AMD EPYC).", "r²SCAN+SOC single point with band energies (24 atoms, 36 k-points, with a search for the band edges over many further k-points): 44 s on 16 vCPUs (AMD EPYC).", "r²SCAN+SOC ground state and band symmetries (24 atoms, 48 k-points): 6.2 min on 16 vCPUs (AMD EPYC).", "r²SCAN+SOC single point with independent-particle optics (24 atoms, 96 k-points, 768-point k-mesh for the optics, 226 empty bands): 1.7 h on 32 vCPUs (AMD EPYC).", "r²SCAN single point with independent-particle optics (24 atoms, 96 k-points, 768-point k-mesh for the optics, 113 empty bands): 11 min on 16 vCPUs (AMD EPYC).", "r²SCAN single point with independent-particle optics (24 atoms, 72 k-points, 113 empty bands): 39 min on 4 vCPUs (AMD EPYC).", "Together these used 61 vCPU-hours."]}}